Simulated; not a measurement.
{"formula": "SrSiH6", "space_group": "R-3m", "property": "band gap", "method": {"name": "HSE06, without phonons or spin–orbit coupling, but for the values that name the coupling", "program": "dft", "known_error": "In our tests on 150 semiconductors to which it gave 1 to 4 eV, HSE06 missed the measured gap by 0.3 eV on average, and was up to about 1 eV too narrow in ionic ones."}, "notes": ["HSE06's band edges were sought on its k-mesh, at points where the ground state's bands lie at or near their edges, and where its own levels pointed to a narrower gap. So a place that symmetry doesn't fix is usually taken from those bands, and is only rough.", "Coordinates of k are in the reciprocal axes of the conventional cell."], "caution": "The crystal's structure or ground state is in some doubt; see the notes after the results.", "values": {"band_gap_eV": 2.93, "gap_type": "indirect", "valence_top_at": "near k = (0.01, 0, 0.55)", "conduction_bottom_at": "Γ", "least_direct_gap_eV": 3.94, "least_direct_gap_at": "near k = (0, 0, 0.3)", "band_gap_with_spin_orbit_eV": 2.93}, "structure": {"cell": {"a": 6.592, "c": 6.221}, "sites": [["Sr", "3a", 0, 0, 0], ["Si", "3b", 0, 0, 0.5], ["H", "18h", 0.1117, 0.8883, 0.6526]], "relaxed_in": "r²SCAN", "starting_structure": "a calculated one from the Alexandria database"}, "ground_state": {"method": "r²SCAN", "program": "dft", "energy_above_hull_meV_per_atom": 6, "band_gap_eV": 2.43, "magnetic_order": "none"}, "notes_on_the_results": {"notes": ["Spin–orbit coupling doesn't change the gap in r²SCAN on this structure, and so is taken not to change HSE06's.", "The remaining notes are on the crystal's structure and ground state.", "The crystal lies 6 meV per atom above another structure of this formula, one from our own calculations in space group C2/c."]}, "run_times": {"this_property": ["HSE06 single point with band energies (8 atoms, 128 k-points, bands at 2 k-points): 6 s on 16 vCPUs (AMD EPYC).", "r²SCAN+SOC single point with band energies (8 atoms, 128 k-points, with a search for the band edges over many further k-points): 6 s on 16 vCPUs (AMD EPYC).", "Together these used 3.2 vCPU-minutes.", "Of these, the runs added for a study of the band edges with spin–orbit coupling (methods run: r²SCAN+SOC) used 96 vCPU-seconds.", "A calculation may also rest on runs that weren't added for it."]}}